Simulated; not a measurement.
{"formula": "FeB4", "space_group": "Pnnm", "property": "dilute substitutional solute", "of": {"solute": "Nb", "on_the_site_of": "Fe"}, "method": {"name": "r²SCAN supercell, relaxed in a fixed cell and corrected for its strain", "program": "dft", "known_error": "In pure non-magnetic metals, plain r²SCAN missed 22 measured heats of solution by 0.13 eV on average and up to 0.5, 32 changes of volume by 0.6 Å³ and up to 3.8, with transition metals' the worst, and 18 bindings with a vacancy by 0.07 eV and up to 0.2, and all three heats at saturation were 0.3 to 0.7 eV too high; no compound was checked; no magnet was checked in this functional."}, "notes": ["One atom of Nb took the place of one of Fe in a ferromagnetic supercell of 100 atoms that repeats every 9.2 Å, and the atoms were relaxed in the fixed cell.", "The remaining notes are on the crystal's structure and ground state.", "The measured crystal that matches it was made under high pressure, and may be only metastable at normal pressure.", "r²SCAN puts the magnetic metals Cr, Fe and Co too low in energy beside many of their compounds, so one that has been made can seem unstable, most of all where that element is among its competing phases."], "caution": "The crystal's structure or ground state is in some doubt; see the notes after the results.", "structure": {"cell": {"a": 4.516, "b": 5.251, "c": 2.997}, "sites": [["Fe", "2a", 0, 0, 0], ["B", "4g", 0.1618, 0.3731, 0], ["B", "4g", 0.2478, 0.6874, 0]], "relaxed_in": "r²SCAN", "starting_structure": "a measured one from the Crystallography Open Database"}, "values": {"replaces": "Fe", "heat_of_solution_from_its_element_eV": 0.39, "chemical_potential_of_the_replaced_atom_for_that_heat_from_its_element_eV": -0.53, "heat_of_solution_at_saturation_eV": 2.83, "change_of_volume_Å3_per_solute_atom": 10.7}, "ground_state": {"method": "r²SCAN", "program": "dft", "energy_above_hull_meV_per_atom": 14, "magnetic_order": "ferromagnetic", "kind_of_order_is_decided_in_this_method": false}, "notes_on_the_results": {"notes": ["Its heat of solution on Fe is 0.39 eV, counted from bcc Nb (space group Im-3m). That is for the growth of the host that favours the solute most, with a chemical potential, counted from the element at 0 K, of −0.53 eV for Fe, in equilibrium with elemental B and solid FeB from the Materials Project. At saturation the heat on Fe is 2.83 eV, with chemical potentials, counted from the elements at 0 K, of −2.44 eV for Nb and −0.53 eV for Fe, in equilibrium with elemental B, solid FeB from the Materials Project and solid Nb₅B₁₂ from our own calculations. That heat depends on how stable solid Nb₅B₁₂ really is, for which only a predicted structure was used. The higher the heat at saturation, the less dissolves there. The other elements' sites weren't calculated, and may be cheaper.", "Relaxing moves the nearest atoms: 12 B by 0.09 Å outwards on average. The Nb stays on the site, and as nearest neighbours has 12 B at 2.09 to 2.32 Å. By the cell's stress and the host's bulk modulus, each atom of Nb would swell the crystal by 10.7 Å³, or 151% of a mean atom's volume. For the fixed cell's strain, 0.10 eV has been taken off its energy there. For a large misfit, larger cells changed the heats by up to 0.2 eV in our three tests, and may change them by more. The Nb has next to no moment. It changes the crystal's net moment by −0.30 μB.", "No site between the atoms was calculated. The cell was relaxed again after the Nb had been pushed 0.3 Å off its place, so that no symmetry could hold it. That gained no more than 0.02 eV. A lower form may still have been missed. Zero-point motion and the entropy of vibrations are left out.", "The remaining notes are on the crystal's structure and ground state.", "The magnetic order is undecided, since the lowest states are too close to rank with confidence. DFT often gives a metal weak moments that the real one lacks, so this one's may not be real."]}, "run_times": {"this_property": ["Choice of a supercell: 2 s on 16 vCPUs (AMD EPYC).", "r²SCAN single point (10 atoms, 1,920 k-points, spin-polarised): 48 s on 16 vCPUs (AMD EPYC).", "r²SCAN single point, 5 runs (spin-polarised): from 42 s (10 atoms, 1,920 k-points) to 5.6 min (100 atoms, 192 k-points) on 16 vCPUs (AMD EPYC), summing to 8.8 min.", "r²SCAN relaxation in a fixed cell, 3 runs (100 atoms, 24 k-points, spin-polarised): from 79 s (5 steps) to 2.1 min (6 steps) on 16 vCPUs (AMD EPYC), summing to 5.1 min.", "Together these used 3.9 vCPU-hours.", "Its runs, timed or not, include those on the perfect crystal, but not any shared ones behind its elements' energies and its competing phases."]}}